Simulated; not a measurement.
{"formula": "Li2PaMoO6", "space_group": "P-1", "property": "magnetic ground state among collinear orders", "method": {"name": "r²SCAN", "program": "dft", "known_error": "On insulators without a U in our tests, it told rightly whether a magnet has a net moment or is an antiferromagnet in 124 of 135, missed measured ordered moments by 0.4 μB on average, and gave an order to 9 of 22 that really have none. Its competing phases and elements may have used any of our builds. Put on one zero, their energies agreed within 0.13 meV per atom in nine of ten, but about one magnetic run in fifty ended in another state."}, "notes": ["The moments are spins alone, and a site's is that within a sphere whose radius is about 0.4 of its atom's shortest bond. That holds only a third to three quarters of a 4d or 5d ion's spin.", "The values with spin–orbit coupling rest on a further run, with no atom moved and the spins started along c. All the others leave it out.", "Few compounds of Pa have been made, so a missing competing phase is likelier than usual."], "caution": "Some of these results are doubtful; see the notes after them.", "structure": {"cell": {"a": 5.133, "b": 5.181, "c": 5.818, "alpha": 64.72, "beta": 64.15, "gamma": 60.55}, "sites": [["Li", "2i", 0.2119, 0.194, 0.3878], ["Pa", "1a", 0, 0, 0], ["Mo", "1h", 0.5, 0.5, 0.5], ["O", "2i", 0.1188, 0.7633, 0.723], ["O", "2i", 0.2633, 0.5885, 0.2823], ["O", "2i", 0.3901, 0.1289, 0.7267]], "relaxed_in": "r²SCAN", "starting_structure": "a calculated one from the Alexandria database"}, "values": {"magnetic_order": "ferromagnetic", "kind_of_order_is_decided_in_this_method": false, "net_moment_μB_per_formula_unit": 1.0, "magnetisation_T": 0.1, "site_moments_μB": {"Pa": 0.06, "Mo": 0.48}, "with_spin_orbit": {"sizes_of_spin_moments_μB": {"Mo": 0.48}, "net_spin_moment_μB_per_formula_unit": 0.99}, "without_it_on_the_same_k_points": {"sizes_of_spin_moments_μB": {"Mo": 0.48}, "net_spin_moment_μB_per_formula_unit": 1.0}, "list_of_orders": [{"order": "parallel spins", "energy_meV_per_magnetic_atom": 0}, {"order": "spins opposed in none of the Mo–Mo pairs at 5.13 Å, all at 5.18 Å and none at 5.82 Å", "energy_meV_per_magnetic_atom": 1.2}, {"order": "spins opposed in all of the Mo–Mo pairs at 5.13 Å, all at 5.18 Å and all at 5.82 Å", "energy_meV_per_magnetic_atom": 2.0}, {"order": "spins opposed in all of the Mo–Mo pairs at 5.13 Å, all at 5.18 Å and none at 5.82 Å", "energy_meV_per_magnetic_atom": 2.2}]}, "ground_state": {"method": "r²SCAN", "program": "dft", "energy_above_hull_meV_per_atom": 103}, "notes_on_the_results": {"notes": ["By their coarse meshes of k-points, the list's energies can be several meV off.", "The magnetic order is undecided, since the lowest states are too close to rank with confidence. One of them has opposed spins and no net moment, and the values are for another.", "This is the lowest state found from ten collinear starts. The list's distances and energies, per Mo, are from rougher runs with fewer k-points, on the structure relaxed from parallel spins. With the two compared states relaxed and with the full k-points, the best other state lies 0.9 meV per Mo higher. The gap depends on the order: in r²SCAN and on the same k-points, another state, with opposed spins and no net moment, has a gap that is 0.23 eV wider. The list leaves out further states, from +2.4 up.", "Without a U, the gap in r²SCAN of a compound with moments on an open d shell can be several times too narrow."]}}